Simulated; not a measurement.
{"formula": "BaGa2TiO6", "space_group": "C2/c", "property": "orbital make-up of the electronic states", "method": {"name": "r²SCAN, with Löwdin's projections of the states", "program": "our DFT code", "known_error": "In our tests on 61 crystals, our DFT code and VASP agreed within 0.05 eV on a centre and 1 point on a share nine times in ten, but another choice of orbitals often changes a share by 10 to 60% of itself, and typically moves a centre by 0.1 eV, or by 0.3 for an early metal's d and 0.7 for a metal's p."}, "notes": ["Our DFT code projects the states on free atoms' orbitals, made orthogonal by Löwdin's method, and our own script averages over energy, so counts and shares are approximate.", "A shell's centre is the mean energy of the middle 80% of its filled states, over all its element's atoms, and its marks are the means around their 10% and 90% points. Its count includes its share of the bonds, so a formally empty shell has one too.", "What a shell has below the lowest energy that is counted, as in the 2s bands of N, O and F, is left out, so its count can be short.", "Energies are from the valence-band top, and states are counted down to −12 eV, or −17 for Ba 5p and Ga 4s. A shell may have gaps between its marks, so its centre is a mean and needn't be a level. Weight in a distant band can pull a mark far out, and the centre too.", "The shares of the highest filled and the lowest empty state are means over any states that are degenerate with them. Those within 0.3 eV can differ, since a flatter band nearby can outweigh that state.", "The empty d shell of Ba is projected on for the shares, and not for the counts.", "The d shell of Ba is wide enough to take in part of the neighbours' states, so its weight in the filled states can be too high.", "These states are calculated without spin–orbit coupling, which would split Ba 5p.", "The remaining notes are on the crystal's structure and ground state.", "In a wide-gap oxide of Ti, V, Nb, Ta, Mo or W, the gap in r²SCAN is typically 0 to 15% below the measured edge of absorption, by our tests."], "caution": "Some of these results are doubtful; see the notes after them.", "values": {"filled_shells": {"Ba 5p": {"electrons_per_atom": 5.9, "centre_eV": -10.02, "lower_mark_eV": -10.1, "upper_mark_eV": -8.7}, "Ga 4s": {"electrons_per_atom": 0.5, "centre_eV": -5.28, "lower_mark_eV": -6.0, "upper_mark_eV": -3.3}, "Ga 4p": {"electrons_per_atom": 0.8, "centre_eV": -2.91, "lower_mark_eV": -4.1, "upper_mark_eV": -1.3}, "Ti 3d": {"electrons_per_atom": 2.1, "centre_eV": -2.73, "lower_mark_eV": -4.5, "upper_mark_eV": -1.4}, "O 2p": {"electrons_per_atom": 5.0, "centre_eV": -1.87, "lower_mark_eV": -4.3, "upper_mark_eV": -0.4}}, "shares_within_0.3_eV_of_the_valence_band_top_percent": {"O 2p": 95, "Ga 4p": 1, "Ba 5d": 1, "Ti 3d": 1, "the rest": 3}, "shares_within_0.3_eV_of_the_conduction_band_bottom_percent": {"Ga 4s": 25, "Ga 4p": 10, "O 2p": 9, "Ti 3d": 4, "Ba 5d": 1, "the rest": 51}, "shares_of_the_highest_filled_state_percent": {"O 2p": 98, "the rest": 2}, "shares_of_the_lowest_empty_state_percent": {"Ga 4s": 22, "Ga 4p": 8, "O 2p": 7, "Ti 3d": 1, "Ba 5d": 1, "the rest": 60}}, "structure": {"cell": {"a": 11.454, "b": 9.607, "c": 6.612, "beta": 120.86}, "sites": [["Ba", "4e", 0, 0.1937, 0.25], ["Ga", "8f", 0.2049, 0.4463, 0.1604], ["Ti", "4e", 0, 0.8104, 0.25], ["O", "8f", 0.106, 0.2878, 0.0109], ["O", "8f", 0.1075, 0.0823, 0.6868], ["O", "8f", 0.1755, 0.4382, 0.4147]], "relaxed_in": "r²SCAN", "starting_structure": "a calculated one from the Alexandria database"}, "ground_state": {"method": "r²SCAN", "program": "our DFT code", "energy_above_hull_meV_per_atom": 132, "magnetic_order": "none"}, "notes_on_the_results": {"notes": ["The highest energy at which Ba 5p holds most of the states is −9.86 eV, and the next band begins 3.85 eV above that.", "The rest of the states lies in shells that aren't named, such as most elements' outer s, or in no orbital, as between the atoms. At the conduction-band bottom it is so large that the named shells are a poor description. Most metals' empty p shells aren't projected on, so their neighbours' counts and shares take in part of that weight."]}, "run_times": {"this_property": ["Our DFT code, r²SCAN single point with density of states, 2 runs (20 atoms, 80 k-points, 640-point k-mesh for the density of states): 45 to 50 s each on 16 vCPUs (AMD EPYC).", "Of these, the runs added for the analysis of the shells (methods run: r²SCAN) used 13 vCPU-minutes.", "Of these, the runs added for the analysis of the band edges (methods run: r²SCAN) used 12 vCPU-minutes.", "A calculation may also rest on runs that weren't added for it."]}}